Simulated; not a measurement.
{"formula": "Ni2CuSn", "space_group": "Fm-3m", "property": "electron–phonon coupling and superconductivity", "method": {"name": "An attempt at harmonic phonons and their coupling to the electrons by linear response in r²SCAN, without spin–orbit coupling", "program": "dft", "known_error": "In our tests, several metals that have been made had an imaginary phonon in PBEsol, and of the 48 that didn't, three had one in r²SCAN."}, "notes": ["The remaining notes are on the crystal's structure and ground state.", "A real form can lie above another if it is made at high pressure or temperature. DFT can also misrank two forms, as r²SCAN puts rutile above anatase, and hcp Co above bcc."], "values": {"electron_phonon_coupling_lambda": null, "superconducting_temperature_K": null}, "structure": {"cell": {"a": 5.916}, "sites": [["Ni", "8c", 0.25, 0.25, 0.25], ["Cu", "4a", 0, 0, 0], ["Sn", "4b", 0.5, 0.5, 0.5]], "relaxed_in": "r²SCAN", "starting_structure": "a measured one from the Crystallography Open Database"}, "ground_state": {"method": "r²SCAN", "program": "dft", "energy_above_hull_meV_per_atom": 39, "magnetic_order": "none"}, "notes_on_the_results": {"notes": ["No value is given. In r²SCAN it has an imaginary harmonic phonon, of 2.4i meV at q = (0.5, 0.5, 0) in the reciprocal axes of the cell that is given. The crystal may distort, or be held by its atoms' own motion, or the functional may be wrong. A mode this small can also come from too few k-points. In that phonon, Ni has 60% of the atoms' mean square displacement, Sn 23% and Cu 17%. Of the mean square motion between Ni and its nearest neighbours (Sn and Cu), 1% is along the bonds and the rest across them. There were 2 runs, in which the phonons' mesh, the k-points and the Fermi surface's mesh stood for supercells of the following widths. At 13, 38 and 100 Å, some phonons came out imaginary between the calculated wavevectors. At 17, 33 and 117 Å, a calculated phonon was imaginary, at 2.4i meV.", "The remaining notes are on the crystal's structure and ground state.", "Another structure of this formula, one from Alexandria in space group Pmmn, lies 7 meV per atom below the crystal."]}, "run_times": {"this_property": ["r²SCAN single point (4 atoms, 6×6×6 k-mesh): 4 s on 4 vCPUs (AMD EPYC 9R45).", "r²SCAN relaxation, 2 runs (4 atoms, 4 steps): 8 s (9×9×9 k-mesh) and 8 s (16×16×16 k-mesh) on 4 vCPUs.", "r²SCAN DFPT electron–phonon coupling with its ground state, Boltzmann resistivity and Eliashberg equations, stopped early after an imaginary phonon, 2 runs (4 atoms): 10 min (9×9×9 k-mesh, 3×3×3 q-mesh) and 11 min (8×8×8 k-mesh, 4×4×4 q-mesh) on 16 vCPUs (AMD EPYC).", "Together these used 5.7 vCPU-hours."]}}